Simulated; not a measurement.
{"formula": "SrLaCuGaO5", "space_group": "Cc", "property": "refractive index and optical absorption", "method": {"name": "r²SCAN by independent particles, moved to HSE06's gap, without excitons, local fields, phonons or spin–orbit coupling", "program": "dft", "known_error": "We have no test on magnets, and in our tests on 54 other crystals with direct gaps over 1.2 eV, it missed the refractive index measured below the gap by 3% on average."}, "notes": ["The onsets share the error of HSE06's gap. In our tests on nine magnetic oxides of copper, HSE06's gap was always wider than the measured one, by 1.4 eV on average.", "Coordinates of k are in the reciprocal axes of the conventional cell.", "The remaining notes are on the crystal's structure and ground state.", "r²SCAN can choose the wrong magnetic order, or give one to a crystal that really has none."], "caution": "Some of these results are doubtful; see the notes after them.", "values": {"refractive_index_at_long_wavelengths": 2.0, "electronic_permittivity": 3.99, "refractive_index_at_589_nm": 2.07, "refractive_index_at_589_nm_by_polarisation": {"perpendicular to the bc plane": 1.91, "along c": 2.13, "along b": 2.16}, "birefringence_at_long_wavelengths": 0.185, "birefringence_at_589_nm": 0.25, "abbe_number": 17, "onset_of_direct_absorption_at_1_per_μm_eV": 3.74, "onset_above_band_gap_eV": 0.71, "onset_of_direct_absorption_at_10_per_μm_eV": 3.84, "direct_absorption_at_589_nm_per_μm": 0, "efficiency_of_an_ideal_solar_cell_0.5_μm_thick_by_direct_absorption_percent": 0.3}, "structure": {"cell": {"a": 17.389, "b": 5.539, "c": 5.333, "beta": 107.57}, "sites": [["Sr", "4a", 0, 0.2347, 0], ["La", "4a", 0.2145, 0.2664, 0.2112], ["Cu", "4a", 0.1071, 0.2484, 0.6065], ["Ga", "4a", 0.3614, 0.183, 0.8208], ["O", "4a", 0.1114, 0.4952, 0.3566], ["O", "4a", 0.1219, 0.0009, 0.8724], ["O", "4a", 0.2633, 0.3166, 0.7979], ["O", "4a", 0.3544, 0.1283, 0.4613], ["O", "4a", 0.462, 0.2931, 0.9815]], "relaxed_in": "r²SCAN", "starting_structure": "a calculated one from the Materials Project"}, "ground_state": {"method": "r²SCAN", "program": "dft", "energy_above_hull_meV_per_atom": 5, "magnetic_order": "antiferromagnetic"}, "notes_on_the_results": {"notes": ["Every transition is moved up by 2.54 eV, which makes the least direct gap 3.74 eV, as in HSE06. The band gap in HSE06 is 3.03 eV, and without phonons nothing is absorbed between the two.", "The transition across r²SCAN's least direct gap, at the zone-boundary point k = (0.5, 0.5, −0.5), is forbidden or nearly so: its Kane energy 2|p|²/m is under 0.01 eV. No transition at that point up to 3.0 eV higher has a mean Kane energy of 1 eV. But absorption is strong just above that gap, so the transition across the least direct gap doesn't describe the edge.", "Up to 11 eV, the mean ε₂, smoothed by 0.1 eV, has peaks of 6.5 at 4.0 eV and 2.2 at 4.6 eV.", "Sunlight (AM1.5G) offers 1.7 mA/cm² above the band gap of 3.03 eV, of which a film 500 nm thick on a mirror, with no reflection at its front, absorbs 0.1 by direct transitions. With only the radiative loss of a perfect absorber with that gap, a film's efficiency would be 0.3%. With so indirect a gap a real film also absorbs with a phonon's help, as silicon does, and could be far more efficient. That is as uncertain as the absorption near the edge.", "The shift exceeds the gap that it corrects, so the strength of the absorption near the edge is uncertain. Where that absorption is strong, the index is uncertain too, even at long wavelengths. In a magnet one shift for all transitions is crude, and those within an ion's own shell, which colour many such crystals, are missing. r²SCAN misplaces the f levels of La, so the transitions from or to them are unreliable.", "The remaining notes are on the crystal's structure and ground state.", "Learned potentials relaxed some other structures of this formula and put them higher, and DFT didn't calculate them, so one may still be lower.", "Without a U, the gap in r²SCAN of a compound with moments on an open d shell can be several times too narrow."]}, "run_times": {"this_property": ["HSE06 single point with band energies (18 atoms, 32 k-points, bands at 4 k-points, spin-polarised): 1.7 min on 16 vCPUs (AMD EPYC).", "r²SCAN single point with independent-particle optics (18 atoms, 147 k-points, 171 bands, k·p interpolation between the k-points, spin-polarised): 3.0 min on 16 vCPUs (AMD EPYC).", "r²SCAN single point with independent-particle optics (18 atoms, 147 k-points, 1 k-point for the optics, 58 empty bands, spin-polarised): 1.9 min on 16 vCPUs (AMD EPYC).", "Together these used 1.7 vCPU-hours."]}}